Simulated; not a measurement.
{"formula": "LaTaO4", "space_group": "Cmc2_1", "property": "spontaneous polarisation and its reversal", "method": {"name": "r²SCAN, by the Berry phase along a path from a relaxed non-polar structure, at 0 K", "program": "The DFT code, with our own scripts for that structure, the path, the branch and the barrier", "known_error": "In our tests on 22 ferroelectric phases, the polarisation at 0 K was typically 28% from the one measured at finite temperature and usually too high, by half or more in all five with barriers under 5 meV per atom. At worst it was 6.6 times the measured one in SrBi₂Ta₂O₉ and 3.5 times in Sn₂P₂S₆, or 1.9 and 2.3 times other published values, which we took up only after seeing those misses. No measurement tests the barrier or the field."}, "notes": ["The polarisation is the change from the reference, a non-polar structure halfway to the reversed crystal, on the one branch that the Berry phase follows over 7 points of a path from there to the crystal, which are interpolated and not relaxed. It is the charge that this route carries, and one that moves other atoms, or turns whole molecules, can give another size or the opposite sign.", "The reference was relaxed with its symmetry held, and is given with its own axes, origin and order of sites.", "The reference is the top of the path. Another route could be easier.", "The ideal field comes from the path's steepest slope of the energy against the polarisation, with the whole crystal turning over at once. Real crystals switch at far lower fields, by moving the walls between domains, if they don't break down first.", "Of two possible references that were found, DFT was given only the one that a learned potential, PET-OMat, chose after relaxing each itself. No value here is the potential's.", "The values leave out spin–orbit coupling.", "The remaining notes are on the crystal's structure and ground state.", "In a wide-gap oxide of Ti, V, Nb, Ta, Mo or W, the gap in r²SCAN is typically 0 to 15% below the measured edge of absorption, by our tests."], "values": {"spontaneous_polarisation_μC_per_cm2": 36.0, "switching_barrier_upper_bound_meV_per_atom": 31.1, "polar_well_depth_upper_bound_meV_per_atom": 31.1, "ideal_switching_field_upper_bound_MV_per_cm": 15.3, "its_components_along_the_axes_μC_per_cm2": {"c": -36.0}, "quanta_between_branches_μC_per_cm2": {"c": 55.1}, "shifts_along_the_polarisation_Å": {"La": 0.36, "Ta": 0.09, "O1": -0.09, "O2": 0.3, "O3": 0.23, "O4": -0.43}, "reference_band_gap_eV": 3.44, "reference_energy_above_the_crystal_meV_per_atom": 31.1, "reference_structure": {"space_group": "Cmcm", "cell": {"a": 3.977, "b": 15.336, "c": 5.609}, "sites": [["La", "4c", 0, 0.3166, 0.25], ["Ta", "4c", 0, 0.0876, 0.25], ["O", "4a", 0, 0, 0], ["O", "4c", 0, 0.5953, 0.25], ["O", "8f", 0, 0.1836, 0.007]]}}, "structure": {"cell": {"a": 3.952, "b": 14.714, "c": 5.648}, "sites": [["La", "4a", 0, 0.1712, 0], ["Ta", "4a", 0, 0.4149, 0.047], ["O", "4a", 0, 0.0865, 0.5798], ["O", "4a", 0, 0.301, 0.2534], ["O", "4a", 0, 0.3368, 0.78], ["O", "4a", 0, 0.4693, 0.3898]], "relaxed_in": "r²SCAN", "starting_structure": "a measured one from the Crystallography Open Database"}, "ground_state": {"method": "r²SCAN", "program": "dft", "energy_above_hull_meV_per_atom": 0, "magnetic_order": "none"}, "notes_on_the_results": {"notes": ["The shifts of the crystal's sites run from the reference to the crystal, and are measured from the mean of the O atoms. The largest shift in any direction is 0.63 Å, of O.", "The path has a gap at every point that was calculated."]}, "run_times": {"this_property": ["The learned potential PET-OMat, screening of polarisation-switching paths (12 atoms, 2 paths): 16 s on 4 vCPUs (Intel Xeon).", "r²SCAN relaxation (12 atoms, 48 k-points, 9 steps): 32 s on 4 vCPUs (AMD EPYC).", "r²SCAN single point (12 atoms, 240 k-points): 9 s on 4 vCPUs (AMD EPYC).", "r²SCAN single point with band energies, 3 runs (12 atoms, 48 k-points): from 6 s (bands at 19 k-points) to 11 s (bands at 103 k-points) on 4 vCPUs (AMD EPYC), summing to 25 s.", "r²SCAN single point with Berry-phase polarisation, 7 runs (12 atoms, 245 k-points): 31 to 36 s each on 4 vCPUs (AMD EPYC), summing to 3.8 min.", "Together these used 21 vCPU-minutes."]}}